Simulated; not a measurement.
{"formula": "CaLaGa2", "space_group": "Fm-3m", "property": "plasma frequency and Fermi velocity", "method": {"name": "r²SCAN", "program": "The DFT code and BoltzTraP2 26.3.1", "known_error": "In our tests on 28 metals, its plasma frequencies missed the measured ones by 13% in the median and were mostly too high, most of all in the magnets Fe and FeSn, at 1.7 and 2.6 times the measured."}, "notes": ["BoltzTraP2 interpolated the bands from 172 irreducible k-points. The sums over the Fermi surface are at 300 K, without spin–orbit coupling. The plasma frequency is Drude's, unscreened. All electrons are taken to have one mean free path λ, which isn't calculated. Correlations that make electrons heavier are left out."], "caution": "The crystal's structure or ground state is in some doubt; see the notes after the results.", "values": {"plasma_frequency_eV": 4.96, "rms_fermi_velocity_1e5_m_per_s": 6.33, "resistivity_times_mean_free_path_1e-16_ohm_m2": 13.5}, "structure": {"cell": {"a": 7.434}, "sites": [["Ca", "4a", 0, 0, 0], ["La", "4b", 0.5, 0.5, 0.5], ["Ga", "8c", 0.25, 0.25, 0.25]], "relaxed_in": "r²SCAN", "starting_structure": "a calculated one from the Alexandria database"}, "ground_state": {"method": "r²SCAN", "program": "dft", "energy_above_hull_meV_per_atom": 77, "magnetic_order": "none"}, "notes_on_the_results": {"notes": ["On their own k-mesh, these sums have 0.60 states per eV and atom at the Fermi level.", "The remaining notes are on the crystal's structure and ground state.", "Another structure of this formula, one from OQMD in space group Amm2, lies 55 meV per atom below the crystal."]}, "run_times": {"this_property": ["r²SCAN single point with band energies, 5 runs (4 atoms, 432 k-points): from 6 s (bands at 73 k-points) to 30 s (bands at 320 k-points) on 4 vCPUs, summing to 86 s.", "BoltzTraP2, band interpolation and Boltzmann transport, 3 runs (4 atoms): from 7 s (3 bands, 73 irreducible k-points) to 10 s (4 bands, 35 irreducible k-points) on 4 vCPUs (AMD EPYC), summing to 25 s.", "Together these used 7.4 vCPU-minutes."]}}